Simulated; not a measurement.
{"fragment": "PF3", "formula": "PF3", "covered_by": "P*, 8 in the cell, or 7.9 a nm²", "face": "RhAl(110)", "about": "Part of a network of reactions for the thermal atomic layer deposition of RhAl on itself. The slab was cut from the crystal at rev-vdW-DF2's lattice (a = 2.990 Å), and is 6.4 Å thick, with its lowest 50% of atoms held and Al and Rh outermost. In rev-vdW-DF2 it had the lowest surface energy of 8 endings of 5 low-index faces that aren't polar, each in its smallest cell, at chemical potentials midway between those of the film's equilibria with its two neighbouring solids. In rev-vdW-DF2's tests of this slab with Cl, CO and an adatom, a finer k-mesh than the energies' moved an energy of adsorption by up to 0.04 eV (2.3%), a wider cell (where the site was the same) by 0.009 eV (0.5%), and more held layers by 0.06 eV (3.7%), where the percentages are of those energies' mean size.", "method": "Plane-wave PAW DFT in our DFT code. rev-vdW-DF2 made the structures and vibrations, from starts that learned potentials proposed, and r²SCAN+rVV10, optB88-vdW and RPBE are single points on those structures. optB88-vdW is close kin to rev-vdW-DF2, so their agreement shows little. RPBE has no dispersion, so it binds large fragments too weakly, to the slab and to each other. A star marks what is adsorbed. Energies are electronic, with no zero-point energy unless they say so. PET-MAD ran with D3 dispersion. The slab is Al32Rh32, with its lowest 32 atoms held, in a cell of 1.01 nm² by 25 Å, with a dipole correction. Its k-mesh is 2×2 shifted for structures and 3×3 for energies, which are extrapolated from a Gaussian smearing of 0.2 eV. Each energy had a search for lower electronic states. rev-vdW-DF2's also tested for a magnet, and the other methods have spin only where it found one. In a bond or a structure the slab's atoms are marked (s) and the layer's (l), and z is from the slab's highest atom under the layer alone. Atoms count as bonded within 1.22 times the sum of their covalent radii plus 0.1 Å, and hollows of different stacking aren't told apart. Wavenumbers are with the slab held still, so by the reduced mass the stretch of a bond to one of its atoms is too low, by up to about half where that atom is much the lighter. The layer is held still too, so the stretch of a heavy atom's bond to one of its light atoms can be several times too low. The layer serves as the surface. Its atoms stay near their places in the lowest arrangement found in which all touch the slab, and none of the slab's moves by over about 1.8 Å. Each energy is taken against that layer alone. Whatever the equation names is added to the whole layer. Whether such a layer would form, or last at a process's temperature, isn't tested here.", "the_layer_alone_in_rev-vdW-DF2": {"copies_by_their_bonds": {"P to 2 Al and 1 Rh": 4, "P to 1 Al and 1 Rh": 4}, "contacts_of_bonding_length_between_copies": {"P–P": 8}}, "known_errors": ["Against 9 binding energies of H, O and small molecules on Ru, Rh and Ir, derived from measurements, the mean absolute error was 0.33 eV (29% of the mean size) in rev-vdW-DF2, 0.49 (43%) in r²SCAN+rVV10, 0.33 (29%) in optB88-vdW and 0.29 (25%) in RPBE. In rev-vdW-DF2, all of them were too strong. RPBE's error is mostly that of NH₃ and two alkanes, which it binds too weakly or not at all. In rev-vdW-DF2, 7 differences between them of over 0.2 eV (0.61 on average) were 25% off, and 100% had the right sign. So rev-vdW-DF2 missed our pass mark (0.2 eV and 25%, with differences under 50% off and 85% right in sign). Trends between faces are barely tested. No measured case had a halogen, a precursor or a large ligand, or was on Mo or a compound.", "That check is of clean faces. Among spectators only two values were checked, water's binding among O on Ru and CO's barrier to burning among O on Rh (with 0.44 of a layer, against the measured 0.5), and the mean absolute error was 0.18 eV (20% of the mean size) in rev-vdW-DF2, 0.33 (37%) in r²SCAN+rVV10, 0.18 (21%) in optB88-vdW and 0.27 (30%) in RPBE. These are too few for a pass.", "A lower arrangement may exist. A fragment that is no step's reactant has seldom had such a start.", "Of 161 random states and tops on covered faces, a search twice as long from another seed found one lower by over 0.1 eV for 29 (18%), by 1.12 eV at most, and only a higher one for 25. It found one for 1 of the 2 that had none.", "In 14 random cases with no spin in the narrower cells, VASP's r²SCAN+rVV10 gave the saddles' heights over their two ends within 0.008 eV of this program's on average (1.0% of their mean size), and 0.04 eV at worst."], "search": "The learned potential PET-MAD relaxed 112 starts, and then 64 changes to the lowest. Another learned potential relaxed the lowest again, with more starts. DFT relaxed 5 of the proposed structures.", "reaction": "PF3(g) → PF3*", "its_energy_eV": {"covered": {"rev-vdW-DF2": -0.4, "r²SCAN+rVV10": -0.47, "optB88-vdW": -0.48, "RPBE": 0.16, "range": "0.64 eV, 170% of their mean size (0.08 eV without RPBE)", "signs": "differ, but only by RPBE's"}, "clean": {"rev-vdW-DF2": -1.74, "r²SCAN+rVV10": -2.14, "optB88-vdW": -1.7, "RPBE": -1.19}}, "rise_from_the_clean_face_eV": {"rev-vdW-DF2": 1.34, "r²SCAN+rVV10": 1.67, "optB88-vdW": 1.22, "RPBE": 1.35, "range": "0.45 eV, 32% of their mean size (0.45 eV without RPBE)", "signs": "agree"}, "in_rev-vdW-DF2": {"bonded": "no bond to the slab", "bonded_on_the_clean_face": "P to 1 Rh", "bonds_to_the_slab_Å": "none, and the nearest contact is 3.30 Å", "own_bonds_Å": {"F1–P2": 1.6, "P2–F3": 1.59, "P2–F4": 1.6}, "bader_charge_e": -0.09, "bader_charges_e": {"F1": -0.8, "P2": 2.31, "F3": -0.79, "F4": -0.81}, "work_function_eV": {"the_layer_alone": 5.0, "with_it": 5.25}, "wavenumbers_cm-1": "28 37 43 56 75 82 316 326 445 765 772 807", "structure_Å": "F1 0.00 0.00 4.04; P2 1.40 -0.46 3.42; F3 1.99 -1.09 4.75; F4 2.13 0.96 3.51"}, "notes": ["PF3* is bound differently on the clean face (P to 1 Rh), so the two faces' values are of unlike states."], "run_times": ["a search for a fragment's layers with the learned potential PET-MAD (82 atoms): 1,605 s on 16 vCPUs (AMD EPYC).", "anneals by molecular dynamics, and relaxations with a learned potential, and not DFT (72 atoms): 125 s on one shared H100.", "relaxations with a learned potential, and not DFT, 2 runs (72 to 76 atoms): 2 to 21 s each on one shared H100.", "rev-vdW-DF2 relaxation of a slab in our DFT code, 9 runs (72 to 76 atoms): 60 to 203 s each on 16 vCPUs (AMD EPYC, Intel Xeon).", "rev-vdW-DF2 single point on a slab in our DFT code, with a search for lower electronic states, 4 runs (72 to 76 atoms): 23 to 254 s each on 16 vCPUs (AMD EPYC).", "a search for a fragment's poses with the learned potential PET-MAD (76 atoms): 384 s on 16 vCPUs (AMD EPYC).", "r²SCAN+rVV10 single point on a slab in our DFT code, with a search for lower electronic states, 2 runs (72 to 76 atoms): 133 to 292 s each on 16 vCPUs (Intel Xeon).", "optB88-vdW single point on a slab in our DFT code, with a search for lower electronic states, 2 runs (72 to 76 atoms): 47 to 71 s each on 16 vCPUs (AMD EPYC, Intel Xeon).", "RPBE single point on a slab in our DFT code, with a search for lower electronic states, 2 runs (72 to 76 atoms): 24 to 38 s each on 16 vCPUs (AMD EPYC).", "rev-vdW-DF2 force constants of an adsorbate by finite differences in our DFT code (76 atoms): 279 s on 16 vCPUs (Intel Xeon)."]}